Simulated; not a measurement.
{"formula": "Ca3Cu2Zn2Bi4", "space_group": "P-3m1", "property": "optical response and colour of a metal", "method": {"name": "r²SCAN+rVV10", "program": "dft", "known_error": "In our tests on 21 metals, its reflectance near 633 nm missed the measured one by 4 percentage points in the median, but by 19 to 28 in copper, TiN and AuAl₂, and in an earlier test by 38 in VN."}, "notes": ["The spectrum is that of independent particles, without local fields or spin–orbit coupling. The free electrons' damping isn't calculated, but taken as 0.1 eV. The transitions between bands are smeared by 0.1 eV, and their lifetimes, which would smooth peaks and dips, are left out.", "A reflectance is a flat surface's at normal incidence, and the colour is that of its mirror reflection in daylight. They and ε are means over polarisations. The film is free-standing and has that mean ε, and the sunlight is AM1.5G. The sphere is far smaller than the wavelength, and a value for a range is a mean over photon energy."], "caution": "Some of these results are doubtful; see the notes after them.", "structure": {"cell": {"a": 4.543, "c": 15.679}, "sites": [["Ca", "1a", 0, 0, 0], ["Ca", "2c", 0, 0, 0.2613], ["Cu", "2d", "1/3", "2/3", 0.1389], ["Zn", "2d", "1/3", "2/3", 0.5623], ["Bi", "2d", "1/3", "2/3", 0.3818], ["Bi", "2d", "1/3", "2/3", 0.8708]], "relaxed_in": "r²SCAN+rVV10", "starting_structure": "a calculated one from the Alexandria database"}, "values": {"unscreened_plasma_energy_of_free_electrons_eV": null, "polarisation_of_plasmon_and_onset": "none, as they are those of the mean ε", "lowest_plasmon_eV": null, "interband_onset_eV": null, "reflectance_percent": {"450 nm": 53, "550 nm": 55, "633 nm": 53, "650 nm": 51}, "permittivity_at_633_nm": {"ε1": 30, "ε2": 22}, "interband_ε2": {"0.5 eV": 2.5, "0.75 eV": 1.7, "1 eV": 2.4, "1.25 eV": 4.1, "1.5 eV": 6.5, "2 eV": 26, "3 eV": 21, "5 eV": 8.5}, "colour_CIELAB": {"L*": 79, "a*": 0, "b*": 1, "C*": 1}, "sunlight_absorbed_by_an_opaque_piece_percent": 53, "daylight_through_a_10_nm_film_percent": 16, "width_of_hyperbolic_range_eV": 0.0, "absorption_of_a_small_sphere_in_water_um2_per_um3": {"400 to 700 nm": 8.6, "700 to 1350 nm": 1.2}, "mean_interband_ε2_from_800_to_2500_nm": 3.2}, "ground_state": {"method": "r²SCAN+rVV10", "program": "dft", "energy_above_hull_meV_per_atom": 86, "magnetic_order": "none"}, "notes_on_the_results": {"notes": ["In this method it is a semimetal, whose few free carriers depend on how the Fermi level is smeared. Their plasma energy comes out about 1.1 eV (1.4 across c and 0.3 along c), which is too rough to count as a value, and the plasmon gets none either.", "Up to 8 eV, the mean ε₂ of the transitions between bands has a local peak of 30 at 2.1 eV. It is already over 1 at 0.3 eV, the lowest energy that is looked at, so no onset is given.", "At 633 nm, depending on the polarisation, it reflects 50% across c and 59% along c, a contrast of 10 points by the unrounded values.", "The absorption of a small sphere of it in water has no strong, clear peak between 0.5 and 5 eV, but rises to 61 μm² per μm³ by 5 eV. The sphere's plasmon needs ε₁ near −3.5 and a small ε₂.", "From 4.23 eV to 4.70 eV, ε₁ is negative for one polarisation and positive for another, and that is the widest of several such stretches. But to count as hyperbolic it has to be larger in size than ε₂ in both, and no such range is 0.05 eV wide. Within that stretch it comes nearest at 4.44 eV, where ε is −2.9 + 9.7i across c and 0.55 + 7.9i along c."]}, "run_times": {"this_property": ["r²SCAN+rVV10 single point with independent-particle optics (11 atoms, 225 k-points, 169 bands, k·p interpolation between the k-points): 84 s on 4 vCPUs (Intel Xeon)."]}}